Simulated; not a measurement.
{"formula": "Y2CrZnC", "space_group": "P4/mmm", "property": "orbital make-up of the electronic states", "method": {"name": "r²SCAN, with Löwdin's projections of the states", "program": "our DFT code", "known_error": "In our tests on 61 crystals, our DFT code and VASP agreed within 0.05 eV on a centre and 1 point on a share nine times in ten, but another choice of orbitals often changes a share by 10 to 60% of itself, and typically moves a centre by 0.1 eV, or by 0.3 for an early metal's d and 0.7 for a metal's p."}, "notes": ["Our DFT code projects the states on free atoms' orbitals, made orthogonal by Löwdin's method, and our own script averages over energy, so counts and shares are approximate.", "A shell's centre is the mean energy of the middle 80% of its filled states, over all its element's atoms, and its marks are the means around their 10% and 90% points. Its count includes its share of the bonds, so a formally empty shell has one too.", "In our tests against measurement (in arXiv:1505.05245 and arXiv:2007.11150), r²SCAN put the d states of Zn and Cd 1.6 to 3.2 eV too high.", "Energies are from the Fermi level, and states are counted down to −17 eV. A shell may have gaps between its marks, so its centre is a mean and needn't be a level. Weight in a distant band can pull a mark far out, and the centre too.", "Densities of states are of both spins, and are converged to about 5%, except beside narrow peaks and in dips. Those at the Fermi level are averaged over about 0.1 eV, so beside a steep edge they take in its tail.", "The rest of the states lies in shells that aren't named, such as most elements' outer s, or in no orbital, as between the atoms. Most metals' empty p shells aren't projected on, so their neighbours' counts and shares take in part of that weight.", "The d shell of Y is wide enough to take in part of the neighbours' states, so its weight in the filled states and at the Fermi level can be too high.", "The remaining notes are on the crystal's structure and ground state.", "r²SCAN puts the magnetic metals Cr, Fe and Co too low in energy beside many of their compounds, so one that has been made can seem unstable, most of all where that element is among its competing phases.", "r²SCAN can give a metal moments that are too large, or that the real one lacks, and can choose the wrong order."], "structure": {"cell": {"a": 4.991, "c": 3.889}, "sites": [["Y", "2e", 0, 0.5, 0.5], ["Cr", "1a", 0, 0, 0], ["Zn", "1c", 0.5, 0.5, 0], ["C", "1b", 0, 0, 0.5]], "relaxed_in": "r²SCAN", "starting_structure": "a calculated one from the Alexandria database"}, "values": {"filled_shells": {"Y 4d": {"electrons_per_atom": 2.2, "centre_eV": -2.15, "lower_mark_eV": -6.1, "upper_mark_eV": -0.5}, "Cr 3d": {"electrons_per_atom": 4.9, "centre_eV": -2.4, "lower_mark_eV": -4.5, "upper_mark_eV": -1.1}, "Zn 3d": {"electrons_per_atom": 9.9, "centre_eV": -7.14, "lower_mark_eV": -7.2, "upper_mark_eV": -7.1}, "C 2p": {"electrons_per_atom": 3.4, "centre_eV": -3.15, "lower_mark_eV": -4.7, "upper_mark_eV": -1.6}}, "states_at_the_fermi_level_per_eV_per_atom": 0.31, "mean_states_per_eV_per_atom_in_ranges_from_the_fermi_level": {"−1.5 to 0 eV": 0.53, "−0.3 to 0 eV": 0.25, "0 to 0.3 eV": 0.41, "0 to 1.5 eV": 0.67}, "shares_at_the_fermi_level_percent": {"Y 4d": 55, "Cr 3d": 18, "C 2p": 4, "the rest": 22}, "states_at_the_fermi_level_per_eV_per_atom_of_its_element": {"Y 4d": 0.42, "Cr 3d": 0.28, "Zn 3d": 0.008, "C 2p": 0.06}}, "ground_state": {"method": "r²SCAN", "program": "our DFT code", "energy_above_hull_meV_per_atom": 18, "magnetic_order": "ferromagnetic"}, "notes_on_the_results": {"notes": ["Within 1.5 eV of the Fermi level the density of states, per eV and atom and averaged over about 0.1 eV, is highest (0.86) at +1.15 eV. Within 1.5 eV of the Fermi level it is lowest (0.24) at −0.25 eV."]}, "run_times": {"this_property": ["Our DFT code, r²SCAN single point with density of states (5 atoms, 441 k-points, 2,873-point k-mesh for the density of states, spin-polarised): 19 s on 16 vCPUs (AMD EPYC)."]}}